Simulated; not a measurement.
{"formula": "Cs2Pb2USe6", "space_group": "C2/m", "property": "relaxed structure and formation energy", "method": {"name": "r²SCAN+rVV10", "program": "dft", "known_error": "On compounds of Pa to Cm in our tests, with or without rVV10, it missed over 50 measured formation enthalpies by 0.07 to 0.08 eV per atom and 147 volumes by 2.2% on average. Its competing phases and elements may have used any of our builds. Put on one zero, their energies agreed within 0.13 meV per atom in nine of ten, but about one magnetic run in fifty ended in another state."}, "notes": ["A learned potential took the relaxation's first steps, and DFT finished it. No distortion of lower symmetry was looked for, except any that an order of spins or orbitals brings, so the crystal may be unstable against one.", "The values with spin–orbit coupling rest on a further run, with no atom moved. All the others leave it out. With Pa to Cm we haven't tested the coupling's effect on the formation energy against measurement, and it can differ much between functionals and between programs.", "The hull is built from a list of measured and predicted phases of these elements, in the same method. Most of those were relaxed by a learned potential and then loosely by DFT, which in a few left the potential's cell as it was.", "In our tests the cohesive energies of Th to Cm missed by up to 1 eV per atom.", "Without spin–orbit coupling, which lowers free atoms of Tl, Pb, Bi and Po, the cohesive energy is too high.", "A label such as Se1 counts that element's sites, in the structure's order.", "The formation energy is relative to bcc Cs, fcc Pb, α-U and trigonal Se.", "Our list of phases has no other structure of this formula, so none was compared.", "Uranium has no stable isotope, so this crystal is radioactive.", "Without spin–orbit coupling, the gap in r²SCAN+rVV10 of a compound of Pb, Bi or Po can be far wider than the real one, as it is in PbTe and Bi₂Te₃.", "With spin–orbit coupling a gap in r²SCAN+rVV10 is usually too narrow, so it needn't be nearer the real one than the gap without."], "values": {"formation_energy_eV_per_atom": -1.112, "energy_above_hull_meV_per_atom": 22, "cohesive_energy_eV_per_atom": 3.84, "band_gap_eV": 0.86, "gap_is_direct": true, "least_direct_gap_eV": 0.86, "density_g_per_cm3": 5.83, "volume_Å3_per_atom": 36.03, "magnetic_order": "none", "formation_energy_with_spin_orbit_eV_per_atom": -1.091, "band_gap_with_spin_orbit_eV": 0.67, "least_direct_gap_with_spin_orbit_eV": 0.74, "dimensions_of_bonding": 3, "is_polar": false, "nearest_neighbours_Å": {"U–Se": 2.69, "Pb–Se": 3.03, "Cs–Se": 3.57}, "neighbours": {"Cs": "6 Se (2 at 3.57, 2 at 3.60 and 2 at 3.63 Å)", "Pb": "6 Se (2 at 3.03, 2 at 3.05 and 2 at 3.06 Å) [PbSe₆ octahedron, angles 77 to 97°]", "U": "6 Se (2 at 2.69 and 4 at 2.71 Å) [USe₆ octahedron]", "Se1": "1 U at 2.69 Å, 2 Pb at 3.06 Å and 2 Cs at 3.57 Å", "Se2": "1 U at 2.71 Å, 2 Pb at 3.03 and 3.05 Å and 2 Cs at 3.60 and 3.63 Å"}, "lowest_mixture_of_other_formulas": [{"formula": "PbSe", "space_group": "Fm-3m", "share_of_atoms": 0.364, "formation_energy_eV_per_atom": -0.669, "structure_is_from": "the Materials Project"}, {"formula": "CsUSe3", "space_group": "Pm-3m", "share_of_atoms": 0.341, "formation_energy_eV_per_atom": -1.48, "structure_is_from": "Alexandria"}, {"formula": "Cs3USe4", "space_group": "P2/c", "share_of_atoms": 0.182, "formation_energy_eV_per_atom": -1.49, "structure_is_by_analogy": true}, {"formula": "Cs2Se3", "space_group": "Cmc2_1", "share_of_atoms": 0.114, "formation_energy_eV_per_atom": -1.013, "structure_is_from": "the Materials Project"}], "energy_above_that_mixture_meV_per_atom": 22}, "structure": {"cell": {"a": 7.457, "b": 12.813, "c": 8.729, "beta": 108.13}, "sites": [["Cs", "4g", 0, 0.1781, 0], ["Pb", "4h", 0, 0.3315, 0.5], ["U", "2c", 0, 0, 0.5], ["Se", "4i", 0.2284, 0, 0.314], ["Se", "8j", 0.2189, 0.1486, 0.6886]], "relaxed_in": "r²SCAN+rVV10", "before_relaxation": {"source": "a calculated one from the Alexandria database", "space_group": "C2/m", "cell": {"a": 7.597, "b": 12.927, "c": 8.841, "beta": 107.89}, "sites": [["Cs", "4g", 0, 0.1768, 0], ["Pb", "4h", 0, 0.3311, 0.5], ["U", "2c", 0, 0, 0.5], ["Se", "4i", 0.2263, 0, 0.3159], ["Se", "8j", 0.2163, 0.1488, 0.6861]]}}, "notes_on_the_results": {"notes": ["Through its 6 Se, Pb shares edges with 3 Pb and 3 U. Through its 6 Se, U shares edges with 6 Pb. That count leaves out Cs.", "The relaxed crystal is itself among the listed phases, one from Alexandria.", "No moments survive from a start with parallel spins.", "The band gap is direct, at the zone-boundary point k = (0, 0, 0.5). The conduction bands are as low at the zone-boundary point k = (0.5, 0.5, 0), to within 0.01 eV. Here k is in the reciprocal axes of the conventional cell.", "Spin–orbit coupling changes the gap by at most a third, and on average narrows the direct gaps by under a third of the least one, so the bands are taken not to be inverted by it."]}, "run_times": {"relaxation_and_ground_state": ["The learned potential PET-OMat, first guess at the structure, which DFT may not use (11 atoms): 6 s on 4 vCPUs (AMD EPYC).", "r²SCAN+rVV10 single point, 2 runs (11 atoms): 22 s (32 k-points) and 35 s (3×3×3 k-mesh, spin-polarised) on 4 vCPUs (Intel Xeon).", "r²SCAN+rVV10 single point (11 atoms, 128 k-points): 14 s on 16 vCPUs (Intel Xeon).", "r²SCAN+rVV10 relaxation, 2 runs (11 atoms): 45 s (100 k-points, 2 steps) and 2.6 min (48 k-points, 9 steps) on 16 vCPUs (Intel Xeon).", "r²SCAN+rVV10 single point with band energies, 2 runs (11 atoms, 63 k-points): 26 s (bands at 119 k-points) and 28 s (bands at 92 k-points) on 16 vCPUs (Intel Xeon).", "r²SCAN+rVV10+SOC single point with band energies, 2 runs (11 atoms, 32 k-points): 14 s (bands at 8 k-points) and 32 s (with a search for the band edges over many further k-points) on 16 vCPUs.", "Together these used 89 vCPU-minutes."]}}